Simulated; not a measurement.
{"formula": "Li2ZnSnSe4", "space_group": "Pc", "property": "Seebeck coefficient against doping and temperature", "of": {"carriers": "holes"}, "method": {"name": "Boltzmann equation at a constant relaxation time, on HSE06's bands with spin–orbit coupling, as our own script fitted them to its levels and r²SCAN's", "program": "The DFT code and BoltzTraP2 26.3.1", "known_error": "In our only tests with gaps over 1 eV in r²SCAN, on three oxides and TiCoSb, whose gaps reach 2.2 eV, it fell short of all 14 measured coefficients, typically by a third. Our checks add no k-points between the lines that a note describes, so a value can occasionally be off by several times what they show, above all where many bands cross near an edge, as in a supercell."}, "notes": ["Each mass is that of one parabolic band with as many holes and the same conductivity or Seebeck coefficient.", "The values without an axis are for grains of all orientations side by side. In so low a symmetry the axes are the conductivity's principal ones, which are found anew at each doping and temperature.", "While one sign of carrier conducts, the coefficient depends on how the relaxation time changes with energy, and not on its length. The second set of values has scattering in proportion to the density of states, which in doped crystals missed measurements by more, nearly always falling short, and sometimes had the wrong sign.", "The highest power factor is sought among the dopings of 10¹⁷ to 10²¹ per cm³ that give the coefficient the carriers' own sign, and leave the Fermi level within 0.5 eV of the gap.", "Doping only moves the Fermi level in the static crystal's bands, which is crude at 10²¹ per cm³. Phonon drag and polarons are left out, and whether the crystal can be so doped or so heated isn't calculated.", "The remaining notes are on the crystal's structure and ground state.", "The gap in r²SCAN is typically 20 to 30% too narrow, by our tests."], "structure": {"cell": {"a": 6.732, "b": 7.068, "c": 10.738, "beta": 128.78}, "sites": [["Li", "2a", 0, 0.1598, 0], ["Li", "2a", 0.2534, 0.335, 0.755], ["Zn", "2a", 0.7475, 0.3249, 0.2509], ["Sn", "2a", 0.4995, 0.1729, 0.5028], ["Se", "2a", 0.1166, 0.1822, 0.4982], ["Se", "2a", 0.382, 0.3277, 0.2515], ["Se", "2a", 0.6275, 0.1673, 0.0086], ["Se", "2a", 0.8689, 0.3455, 0.7507]], "relaxed_in": "r²SCAN", "starting_structure": "a measured one from the Crystallography Open Database"}, "values": {"net_doping_per_cm3": [1e+18, 1e+19, 1e+20, 1e+21], "seebeck_coefficient_microvolt_per_K": {"300 K": [495, 304, 150, 44], "600 K": [620, 423, 236, 83], "900 K": [680, 482, 288, 115]}, "seebeck_coefficient_with_scattering_by_density_of_states_microvolt_per_K": {"300 K": [404, 214, 80, 13], "600 K": [529, 333, 158, 32], "900 K": [598, 400, 211, 54]}, "seebeck_coefficient_by_axis_microvolt_per_K": {"best conducting": {"300 K": [472, 281, 131, 48], "600 K": [600, 404, 221, 93], "900 K": [666, 468, 276, 128]}, "second": {"300 K": [511, 320, 163, 43], "600 K": [634, 437, 248, 79], "900 K": [694, 496, 302, 108]}, "third": {"300 K": [527, 334, 166, 41], "600 K": [633, 435, 243, 74], "900 K": [681, 483, 287, 105]}}, "conductivity_over_relaxation_time_1e18_per_ohm_m_s": {"300 K": [0.029, 0.29, 2.5, 21], "600 K": [0.025, 0.25, 2.4, 19], "900 K": [0.021, 0.21, 2.1, 17]}, "conductivity_over_relaxation_time_by_axis_1e18_per_ohm_m_s": {"best conducting": {"300 K": [0.044, 0.42, 3.2, 23], "600 K": [0.031, 0.3, 2.8, 21], "900 K": [0.024, 0.24, 2.3, 20]}, "second": {"300 K": [0.025, 0.25, 2.4, 22], "600 K": [0.024, 0.24, 2.4, 20], "900 K": [0.022, 0.22, 2.2, 18]}, "third": {"300 K": [0.019, 0.19, 2.0, 18], "600 K": [0.019, 0.19, 1.9, 16], "900 K": [0.017, 0.17, 1.7, 14]}}, "fermi_level_below_the_valence_band_top_eV": {"300 K": [-0.08, -0.02, 0.06, 0.25], "600 K": [-0.23, -0.11, 0.02, 0.23], "900 K": [-0.41, -0.23, -0.04, 0.2]}, "conductivity_mass_in_electron_masses": {"300 K": [0.96, 0.98, 1.1, 1.3], "600 K": [1.1, 1.1, 1.2, 1.5], "900 K": [1.3, 1.3, 1.4, 1.7]}, "seebeck_mass_in_electron_masses": {"300 K": [1.0, 1.1, 1.3, 1.5], "600 K": [1.3, 1.3, 1.4, 1.4], "900 K": [1.4, 1.4, 1.4, 1.4]}, "highest_power_factor_over_relaxation_time_1e10_W_per_m_K2_s": {"300 K": 6.5, "600 K": 17, "900 K": 25}, "doping_at_that_power_factor_per_cm3": {"300 K": 2e+20, "600 K": 4e+20, "900 K": 5e+20}, "seebeck_coefficient_at_that_power_factor_microvolt_per_K": {"300 K": 105, "600 K": 143, "900 K": 163}, "gap_of_these_bands_eV": 2.47}, "ground_state": {"method": "r²SCAN", "program": "dft", "energy_above_hull_meV_per_atom": 0, "magnetic_order": "none"}, "notes_on_the_results": {"notes": ["The bands are r²SCAN's, corrected by a fit to HSE06's own levels at 36 k-points. Near the edges the fit misses a point that is left out of it by about 2 meV, on average.", "The bands have a gap of 2.47 eV, against a gap of 1.97 eV in r²SCAN with spin–orbit coupling.", "Within 0.3 eV of their top, the valence bands have maxima at Γ (one valley) and at Γ (one valley, 0.07 eV lower).", "The sums count the calculated bands' states within 1.2 eV of the band edges, with BoltzTraP2's limit on the Fermi function's argument (fd._FD_XMAX) set to 60. For the second set, our script finds the mean squared velocity at each energy in bins of 0.005 meV, on up to eight randomly shifted k-meshes.", "BoltzTraP2 interpolated the bands from 540 k-points that symmetry leaves distinct, and misses further points near the edges by about 1 meV. The crystal's lattice planes lie up to 8.4 Å apart, so each k-point near a band edge was put on a line of 12 across the zone, at right angles to those planes. As a check, the sums were repeated with lines of half as many, and with a Fourier series that is smoother from one line to the next, each time with other random shifts. That changes the given tables of Seebeck coefficients and conductivities by 4% or less, with a coefficient's size taken as at least 86 μV/K and at most 500."]}, "run_times": {"this_property": ["r²SCAN+SOC single point with band energies, 6 runs (16 atoms, 36 k-points): from 34 s (bands at 4 k-points) to 1.9 min (bands at 66 k-points) on 16 vCPUs (Intel Xeon), summing to 6.9 min.", "Gaussian-process model of a hybrid's correction to the bands, 3 runs: 1 to 2 s each on 4 vCPUs (AMD EPYC), summing to 5 s.", "HSE06+SOC single point with band energies, 4 runs (16 atoms, 12 k-points, light settings): from 3.9 min (bands at 9 k-points) to 4.2 min (bands at 6 k-points) on 32 vCPUs (Intel Xeon), summing to 16 min.", "r²SCAN+SOC single point with band energies, 5 runs (16 atoms, 36 k-points): from 73 s to 5.9 min (both of those: bands at 77 k-points) on 16 vCPUs (Intel Xeon), summing to 15 min.", "BoltzTraP2, band interpolation and Boltzmann transport, 3 runs (16 atoms, 20 bands): from 17 s (540 irreducible k-points) to 20 s (351 irreducible k-points) on 4 vCPUs (AMD EPYC), summing to 57 s.", "BoltzTraP2, band interpolation and search for valleys (16 atoms, 20 bands, 160 irreducible k-points): 4 s on 4 vCPUs (AMD EPYC).", "Together these used 15 vCPU-hours."]}}